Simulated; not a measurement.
{"formula": "SrCa2H6", "space_group": "Immm", "property": "band gap", "method": {"name": "HSE06, without phonons or spin–orbit coupling, but for the values that name the coupling", "program": "dft", "known_error": "In our tests on 150 semiconductors to which it gave 1 to 4 eV, HSE06 missed the measured gap by 0.3 eV on average, and was up to about 1 eV too narrow in ionic ones."}, "notes": ["HSE06's band edges were sought on its k-mesh, at points where the ground state's bands lie at or near their edges, and where its own levels pointed to a narrower gap. So a place that symmetry doesn't fix is usually taken from those bands, and is only rough.", "Coordinates of k are in the reciprocal axes of the conventional cell."], "values": {"band_gap_eV": 1.32, "gap_type": "indirect", "valence_top_at": "Γ", "conduction_bottom_at": "zone-boundary point k = (0, 0, 1)", "least_direct_gap_eV": 2.15, "least_direct_gap_at": "near k = (0, 0, 0.24)", "band_gap_with_spin_orbit_eV": 1.32}, "structure": {"cell": {"a": 3.938, "b": 5.575, "c": 11.775}, "sites": [["Sr", "2a", 0, 0, 0], ["Ca", "4i", 0, 0, 0.3315], ["H", "4h", 0, 0.2348, 0.5], ["H", "8l", 0, 0.2576, 0.1722]], "relaxed_in": "r²SCAN", "starting_structure": "a calculated one from the Alexandria database"}, "ground_state": {"method": "r²SCAN", "program": "dft", "energy_above_hull_meV_per_atom": 39, "band_gap_eV": 0.79, "magnetic_order": "none"}, "notes_on_the_results": {"notes": ["Spin–orbit coupling doesn't change the gap in r²SCAN on this structure, and so is taken not to change HSE06's."]}, "run_times": {"this_property": ["HSE06 single point with band energies (9 atoms, 135 k-points, bands at 3 k-points): 13 s on 16 vCPUs (Intel Xeon).", "r²SCAN+SOC single point with band energies (9 atoms, 128 k-points, with a search for the band edges over many further k-points): 13 s on 16 vCPUs (Intel Xeon).", "Together these used 6.9 vCPU-minutes.", "Of these, the runs added for a study of the band edges with spin–orbit coupling (methods run: r²SCAN+SOC) used 3.5 vCPU-minutes.", "A calculation may also rest on runs that weren't added for it."]}}